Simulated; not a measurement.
{"formula": "C13H14MnNO3", "space_group": "C2", "property": "relaxed structure and formation energy", "method": {"name": "r²SCAN+rVV10", "program": "dft", "known_error": "On molecular and organic crystals with hydrogen in our tests, none with a Hubbard U, it put 14 formation energies 0.1 eV per atom below their measured enthalpies, and made volumes 5% too small, on average. Its competing phases and elements may have used any of our builds. Put on one zero, their energies agreed within 0.13 meV per atom in nine of ten, but about one magnetic run in fifty ended in another state."}, "notes": ["The hull is built from a list of measured and predicted phases of these elements, in the same method. Most of those were relaxed by a learned potential and then loosely by DFT, which in a few left the potential's cell as it was.", "In our tests the cohesive energies of 22 transition metals missed by 0.4 eV per atom on average, and a compound carries its elements' errors in proportion.", "The formation energy leaves out zero-point energy, which matters with so much hydrogen.", "The cohesive energy is relative to free atoms, and not to free molecules.", "An organic compound can lie far above the hull and still keep, since its bonds change only over high barriers.", "The groups are judged by their atoms' distances, and leave out bonds to metals.", "A label such as H1 counts that element's sites, in the structure's order.", "The formation energy is relative to N₂ molecules, H₂ molecules, antiferromagnetic δ-Mn (lower in r²SCAN+rVV10 than its usual form), graphite and O₂ molecules.", "Our list of phases has no other structure of this formula, so none was compared.", "In a crystal of molecules, the gap in r²SCAN+rVV10 was typically 35 to 45% narrower than by G₀W₀ in our tests."], "structure": {"cell": {"a": 13.1, "b": 7.367, "c": 12.888, "beta": 111.41}, "sites": [["N", "4c", 0.1044, 0.0019, 0.3379], ["H", "4c", 0.0271, 0.5534, 0.1459], ["H", "4c", 0.0203, 0.3245, 0.3768], ["H", "4c", 0.0682, 0.7916, 0.5935], ["H", "4c", 0.0742, 0.2335, 0.239], ["H", "4c", 0.0957, 0.0349, 0.1755], ["H", "4c", 0.0942, 0.1301, 0.9095], ["H", "4c", 0.1131, 0.0573, 0.6819], ["H", "4c", 0.1105, 0.3296, 0.5187], ["H", "4c", 0.1624, 0.3602, 0.4108], ["H", "4c", 0.1694, 0.781, 0.2818], ["H", "4c", 0.1709, 0.7635, 0.4193], ["H", "4c", 0.1711, 0.4207, 0.8753], ["H", "4c", 0.2206, 0.1291, 0.8104], ["H", "4c", 0.2277, 0.5681, 0.7118], ["Mn", "4c", 0.1344, 0.7995, 0.8349], ["C", "4c", 0.0167, 0.7045, 0.2919], ["C", "4c", 0.0181, 0.5846, 0.801], ["C", "4c", 0.0555, 0.0885, 0.2298], ["C", "4c", 0.0671, 0.0681, 0.8274], ["C", "4c", 0.0671, 0.709, 0.6624], ["C", "4c", 0.1017, 0.2873, 0.435], ["C", "4c", 0.1222, 0.8068, 0.3349], ["C", "4c", 0.1215, 0.0855, 0.4371], ["C", "4c", 0.1231, 0.5148, 0.8127], ["C", "4c", 0.1297, 0.8132, 0.9686], ["C", "4c", 0.1412, 0.0649, 0.772], ["C", "4c", 0.1527, 0.5921, 0.7263], ["C", "4c", 0.2235, 0.3315, 0.1064], ["O", "4c", 0.1274, 0.8157, 0.0579], ["O", "4c", 0.1292, 0.3524, 0.0663], ["O", "4c", 0.1549, 0.0006, 0.5257]], "relaxed_in": "r²SCAN+rVV10", "before_relaxation": {"source": "a measured one from the Crystallography Open Database", "space_group": "C2", "cell": {"a": 13.215, "b": 7.479, "c": 13.061, "beta": 110.99}, "sites": [["N", "4c", 0.1008, 0, 0.3362], ["H", "4c", 0.0235, 0.5549, 0.1535], ["H", "4c", 0.0292, 0.3126, 0.3819], ["H", "4c", 0.0684, 0.778, 0.5977], ["H", "4c", 0.0706, 0.2147, 0.2382], ["H", "4c", 0.0867, 0.0353, 0.1797], ["H", "4c", 0.0985, 0.1322, 0.8963], ["H", "4c", 0.11, 0.0767, 0.6879], ["H", "4c", 0.1105, 0.3251, 0.5065], ["H", "4c", 0.1558, 0.3447, 0.4087], ["H", "4c", 0.1605, 0.7849, 0.2855], ["H", "4c", 0.1617, 0.7668, 0.408], ["H", "4c", 0.1653, 0.4259, 0.8655], ["H", "4c", 0.2104, 0.1302, 0.8025], ["H", "4c", 0.22, 0.5667, 0.7107], ["Mn", "4c", 0.1349, 0.8016, 0.8327], ["C", "4c", 0.0139, 0.7061, 0.2913], ["C", "4c", 0.0198, 0.5881, 0.8003], ["C", "4c", 0.0526, 0.0858, 0.2295], ["C", "4c", 0.069, 0.0672, 0.8248], ["C", "4c", 0.0697, 0.7086, 0.6636], ["C", "4c", 0.1023, 0.2843, 0.4327], ["C", "4c", 0.1184, 0.8089, 0.3332], ["C", "4c", 0.1201, 0.0838, 0.4342], ["C", "4c", 0.1234, 0.5178, 0.8113], ["C", "4c", 0.1307, 0.8153, 0.9667], ["C", "4c", 0.1418, 0.0635, 0.7686], ["C", "4c", 0.1523, 0.5938, 0.7254], ["C", "4c", 0.2227, 0.3302, 0.1082], ["O", "4c", 0.1291, 0.8165, 0.0545], ["O", "4c", 0.1298, 0.3467, 0.0682], ["O", "4c", 0.1535, 0.0001, 0.5213]]}}, "values": {"formation_energy_eV_per_atom": -0.219, "energy_above_hull_meV_per_atom": 229, "cohesive_energy_eV_per_atom": 4.9, "band_gap_eV": 3.6, "gap_is_direct": true, "least_direct_gap_eV": 3.6, "density_g_per_cm3": 1.65, "volume_Å3_per_atom": 9.05, "magnetic_order": "none", "covalent_groups_of_non_metals_per_formula_unit": {"C11H14NO": 1, "CO": 2}, "dimensions_of_bonding": 0, "is_polar": true, "nearest_neighbours_Å": {"H–C": 1.08, "C–O": 1.16, "N–C": 1.36, "C–C": 1.4, "Mn–C": 1.75}, "neighbours": {"N": "3 C (1 at 1.36, 1 at 1.45 and 1 at 1.46 Å)", "H1, H2, H3, H4, H5, H6, H7, H8, H9, H10, H11, H12, H13 and H14": "1 C at 1.08 to 1.09 Å", "Mn": "9 C (2 at 1.75 and 7 at 2.11 to 2.18 Å, the nearest two 89° apart)", "C1": "3 C (2 at 1.42 and 1 at 1.49 Å) and 1 Mn at 2.17 Å", "C2, C4, C5, C9 and C12": "1 H at 1.08 to 1.09 Å, 2 C at 1.40 to 1.51 Å (C–C–C 107 to 124°) and 1 Mn at 2.11 to 2.18 Å", "C3 and C7": "2 H at 1.09 Å (106 to 108° apart), 1 N at 1.45 to 1.46 Å and 1 C at 1.49 to 1.51 Å (N–C–C 112 to 116°)", "C6": "3 H at 1.09 Å and 1 C at 1.51 Å", "C8": "1 O at 1.23 Å, 1 N at 1.36 Å and 1 C at 1.51 Å", "C10 and C13": "1 O at 1.16 Å and 1 Mn at 1.75 Å (O–C–Mn 178 to 179°)", "C11": "2 H at 1.08 Å (114° apart), 1 C at 1.40 Å and 1 Mn at 2.13 Å (C–C–Mn 72°)", "O1, O2 and O3": "1 C at 1.16 to 1.23 Å"}, "lowest_mixture_of_other_formulas": [{"formula": "C", "share_of_atoms": 0.344}, {"formula": "CH4", "space_group": "I-43m", "share_of_atoms": 0.312, "formation_energy_eV_per_atom": -0.258, "structure_is_from": "the Materials Project"}, {"formula": "NH3·H2O", "space_group": "Pbca", "share_of_atoms": 0.219, "formation_energy_eV_per_atom": -0.675}, {"formula": "MnO(OH)", "space_group": "P2_1/c", "share_of_atoms": 0.125, "formation_energy_eV_per_atom": -1.754, "structure_is_from": "the Materials Project"}], "energy_above_that_mixture_meV_per_atom": 229}, "measured": ["Measured at 100 K: a = 13.215 Å, b = 7.479 Å, c = 13.061 Å and β = 110.99° (Kelbysheva et al., Organometallics, 2011; COD 4063585). The relaxed volume is 3.9% smaller. In the measured cell, the relaxed fractional coordinates put every atom but H within 0.06 Å of its measured place, and every H within 0.21 Å. A measured place of H is often rough, above all where it was found with X-rays, which hardly see H and put it too near the atom that it is bonded to."], "notes_on_the_results": {"notes": ["DFT reaches this structure both by itself and after a learned potential has taken the relaxation's first steps. No distortion of lower symmetry was looked for, except any that an order of spins or orbitals brings, so the crystal may be unstable against one.", "The strongest bonds, judged by their lengths, form separate MnC₁₃O₃NH₁₄ groups, and the shortest contact between those is H–H at 2.25 Å. Between atoms other than H it is O–O at 3.12 Å.", "No moments survive from a start with parallel spins.", "The band gap is direct, at Γ. The valence bands are as high at the zone-boundary point k = (0, 0, 0.5), to within 0.01 eV. Here k is in the reciprocal axes of the conventional cell."]}, "run_times": {"relaxation_and_ground_state": ["The learned potential PET-OMat, first guess at the structure, which DFT may not use (64 atoms): 40 s on 4 vCPUs (AMD EPYC).", "r²SCAN+rVV10 single point, 2 runs (64 atoms, spin-polarised): 18 s (15 k-points) and 22 s (18 k-points) on 16 vCPUs (AMD EPYC).", "r²SCAN+rVV10 relaxation, 4 runs (64 atoms): from 17 s (18 k-points, 2 steps) to 52 s (15 k-points, 15 steps) on 16 vCPUs (AMD EPYC), summing to 2.1 min.", "r²SCAN+rVV10 single point with band energies, 2 runs (64 atoms, 18 k-points): 24 s (bands at 21 k-points) and 32 s (bands at 55 k-points) on 16 vCPUs (AMD EPYC).", "Together these used 62 vCPU-minutes."]}}